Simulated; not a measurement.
{"formula": "Na2SiO2(OH)2·5H2O", "space_group": "P2_1", "property": "effective masses", "method": {"name": "r²SCAN+rVV10 without spin–orbit coupling or phonons, as the bare bands' conductivity masses, averaged over each edge's carriers at 300 K", "program": "The DFT code and BoltzTraP2 26.3.1", "known_error": "We have no test on bands as narrow as its holes', whose masses depend strongly on the functional, and whose real carriers often hop as small polarons, while in our tests the electrons' masses of 12 semiconductors were 8% off HSE06's."}, "notes": ["A carrier's mass is the harmonic mean over directions.", "The distance to the next band is the least at one k-point, among the states within 0.1 eV of the edge.", "A density-of-states mass gives the effective density of states at 300 K, and can lie under the conductivity mass where a band isn't parabolic.", "Values are capped at 50 mₑ. A heavier mass is only rough, and the interpolation's noise can make it far too light.", "Coordinates of k are in the reciprocal axes of the conventional cell.", "The remaining notes are on the crystal's structure and ground state.", "The gap in r²SCAN+rVV10 is typically 20 to 30% too narrow, by our tests."], "values": {"electron_mass_mₑ": 0.51, "electron_masses_by_direction_mₑ": {"along b": 0.49, "at 10° from the normal to the bc plane": 0.5, "at 10° from c": 0.53}, "electron_mass_within_layers_mₑ": 0.5, "electron_density_of_states_mass_mₑ": 0.5, "effective_density_of_conduction_states_at_300_K_per_cm3": 8.9e+18, "conduction_bottom_at": "Γ", "distance_to_the_next_conduction_band_eV": 1.45, "hole_mass_mₑ": 14, "hole_masses_by_direction_mₑ": {"at 2° from a": 6.8, "along b": 18, "at 2° from the normal to the ab plane": "over 50"}, "hole_mass_within_layers_mₑ": 24, "hole_density_of_states_mass_mₑ": 10, "effective_density_of_valence_states_at_300_K_per_cm3": 7.9e+20, "valence_top_at": "zone-boundary point k = (0.5, 0, 0)", "distance_to_the_next_valence_band_eV": 0.0}, "structure": {"cell": {"a": 6.234, "b": 5.846, "c": 11.189, "beta": 101.89}, "sites": [["Na", "2a", 0.0754, 0, 0.1348], ["Na", "2a", 0.431, 0.0289, 0.3842], ["H", "2a", 0.0272, 0.2352, 0.6867], ["H", "2a", 0.0311, 0.4798, 0.6267], ["H", "2a", 0.0962, 0.4131, 0.2721], ["H", "2a", 0.1563, 0.7348, 0.498], ["H", "2a", 0.1876, 0.7992, 0.6366], ["H", "2a", 0.2912, 0.2797, 0.0075], ["H", "2a", 0.3038, 0.414, 0.2076], ["H", "2a", 0.3168, 0.6562, 0.9935], ["H", "2a", 0.3381, 0.1132, 0.6334], ["H", "2a", 0.4297, 0.5452, 0.3758], ["H", "2a", 0.4292, 0.5284, 0.8456], ["H", "2a", 0.462, 0.7873, 0.1605], ["Si", "2a", 0.2913, 0.9841, 0.8729], ["O", "2a", 0.067, 0.8708, 0.343], ["O", "2a", 0.166, 0.0088, 0.7329], ["O", "2a", 0.1856, 0.1815, 0.9531], ["O", "2a", 0.2011, 0.6707, 0.5801], ["O", "2a", 0.2285, 0.7265, 0.9163], ["O", "2a", 0.2438, 0.3479, 0.2755], ["O", "2a", 0.4486, 0.1426, 0.5841], ["O", "2a", 0.4543, 0.9496, 0.1835], ["O", "2a", 0.4457, 0.5133, 0.1023]], "relaxed_in": "r²SCAN+rVV10", "starting_structure": "a measured one from the Crystallography Open Database"}, "ground_state": {"method": "r²SCAN+rVV10", "program": "dft", "energy_above_hull_meV_per_atom": 0, "magnetic_order": "none"}, "notes_on_the_results": {"notes": ["Holes, whose edge lies at the zone-boundary point k = (0.5, 0, 0): 6.83 mₑ at 2° from a, 18.0 along b and 64 at 2° from the normal to the ab plane, with a harmonic mean of 13.8. Within the layers the mass runs from 18.0 mₑ along b to 36.3 at 20° from the normal to the ab plane, with a harmonic mean of 24.1. Their density-of-states mass, with all bands and valleys, is 9.95 mₑ. At the edge's own wavevector, the next band lies 0.16 eV lower. Among the states within 0.1 eV of the edge, that vertical distance falls to zero.", "The remaining notes are on the crystal's structure and ground state.", "Its volume ends 6% smaller than in the measured structure from which it began. The calculation leaves out thermal and zero-point expansion."]}, "run_times": {"this_property": ["r²SCAN+rVV10 single point with band energies, 5 runs (48 atoms, 24 k-points): from 18 s (bands at 45 k-points) to 70 s (bands at 220 k-points) on 16 vCPUs (AMD EPYC), summing to 4.0 min.", "BoltzTraP2, band interpolation and Boltzmann transport (48 atoms, 6 bands, 388 irreducible k-points): 3 s on 4 vCPUs (AMD EPYC).", "Together these used 64 vCPU-minutes."]}}